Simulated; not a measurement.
{"series": "Ions by the loss of OMe from BMe₃₋ₙ(OMe)ₙ, in the gas", "what_changes": "the number of Me ligands that OMe replaces, n", "about": "These values are gathered from the members' own records, and the series may have further members that aren't given here. A pair of members is compared in the methods that have both. The methods disagree on it if two put it in opposite orders, each by more than any stated margin, and it's otherwise too close to tell if one is within that margin. Signs are counted likewise. A percentage is null where the mean size is within the margin. Agreement between methods doesn't show that they're right.", "quantities": [{"quantity": "the threshold at 0 K of dissociative attachment, with the electron on what is lost, in eV", "methods_and_checks": ["A threshold is the least energy that an electron has to bring for the parts at rest, with no barrier or resonance calculated, and a negative one means that the step gives out energy. Single points in PySCF, in a triple-zeta basis with diffuse functions (quadruple zeta for CCSD(T)), on ωB97X-D3(BJ) structures, with a shared spin–orbit shift and, unless the value is vertical, zero-point energy. A member may never have been made. Each ion has the lowest form that any start reached. Other isomers weren't searched for, and may lie lower. Thresholds of attachment aren't checked against measurements."], "members": [{"member": "e⁻ + BMe2(OMe) → BMe2 + OCH3⁻", "ωB97M-V": 4.39, "PBE0-D3(BJ)": 4.21, "r²SCAN-D4": 4.09, "B2GP-PLYP-D3(BJ)": 4.31, "CCSD(T)": 4.36}, {"member": "e⁻ + BMe(OMe)2 → BMe(OMe) + OCH3⁻", "ωB97M-V": 4.29, "PBE0-D3(BJ)": 4.1, "r²SCAN-D4": 4.0, "B2GP-PLYP-D3(BJ)": 4.2, "CCSD(T)": 4.25}, {"member": "e⁻ + B(OMe)3 → B(OMe)2 + OCH3⁻", "ωB97M-V": 4.33, "PBE0-D3(BJ)": 4.11, "r²SCAN-D4": 4.01, "B2GP-PLYP-D3(BJ)": 4.22, "CCSD(T)": 4.29}], "agreement": {"margin": 0.05, "all methods": {"on_each_member's_sign": {"agree": 3, "disagree": 0}, "on_each_pair's_order": {"agree": 2, "disagree": 0, "too_close_to_tell": 1}}, "PBE0-D3(BJ) against ωB97M-V": {"on_each_member's_sign": {"agree": 3, "disagree": 0}, "on_each_pair's_order": {"agree": 2, "disagree": 0, "too_close_to_tell": 1}, "mean_difference": -0.197, "mean_absolute_difference_as_percent_of_the_mean_size": 4.5, "mean_absolute_difference_in_changes_between_members_as_percent_of_their_mean_size": 40.0}, "r²SCAN-D4 against ωB97M-V": {"on_each_member's_sign": {"agree": 3, "disagree": 0}, "on_each_pair's_order": {"agree": 2, "disagree": 0, "too_close_to_tell": 1}, "mean_difference": -0.303, "mean_absolute_difference_as_percent_of_the_mean_size": 7.0, "mean_absolute_difference_in_changes_between_members_as_percent_of_their_mean_size": 30.0}, "B2GP-PLYP-D3(BJ) against ωB97M-V": {"on_each_member's_sign": {"agree": 3, "disagree": 0}, "on_each_pair's_order": {"agree": 2, "disagree": 0, "too_close_to_tell": 1}, "mean_difference": -0.0933, "mean_absolute_difference_as_percent_of_the_mean_size": 2.2, "mean_absolute_difference_in_changes_between_members_as_percent_of_their_mean_size": 30.0}, "CCSD(T) against ωB97M-V": {"on_each_member's_sign": {"agree": 3, "disagree": 0}, "on_each_pair's_order": {"agree": 2, "disagree": 0, "too_close_to_tell": 1}, "mean_difference": -0.0367, "mean_absolute_difference_as_percent_of_the_mean_size": 0.8, "mean_absolute_difference_in_changes_between_members_as_percent_of_their_mean_size": 10.0}}}, {"quantity": "the threshold at 0 K of dissociative ionisation, in eV", "methods_and_checks": ["A threshold is the least energy that an electron has to bring for the parts at rest, with no barrier or resonance calculated, and a negative one means that the step gives out energy. Single points in PySCF, in a triple-zeta basis with diffuse functions (quadruple zeta for CCSD(T)), on ωB97X-D3(BJ) structures, with a shared spin–orbit shift and, unless the value is vertical, zero-point energy. A member may never have been made. Each ion has the lowest form that any start reached. Other isomers weren't searched for, and may lie lower. The check that follows covers only the members that are marked as within it. On 16 measured thresholds of dissociative ionisation (of halomethanes, three hydrides and three carbonyls), ωB97M-V is off by a mean of 0.25 eV (2.1%), which passes the limit of 3% that was set beforehand, as do its trends."], "members": [{"member": "e⁻ + BMe2(OMe) → BMe2⁺ + OCH3 + 2 e⁻", "ωB97M-V": 11.72, "PBE0-D3(BJ)": 11.66, "r²SCAN-D4": 11.58, "B2GP-PLYP-D3(BJ)": 11.8, "CCSD(T)": 11.97}, {"member": "e⁻ + BMe(OMe)2 → BMe(OMe)⁺ + OCH3 + 2 e⁻", "ωB97M-V": 11.33, "PBE0-D3(BJ)": 11.28, "r²SCAN-D4": 11.25, "B2GP-PLYP-D3(BJ)": 11.34, "CCSD(T)": 11.52}, {"member": "e⁻ + B(OMe)3 → B(OMe)2⁺ + OCH3 + 2 e⁻", "ωB97M-V": 11.66, "PBE0-D3(BJ)": 11.6, "r²SCAN-D4": 11.59, "B2GP-PLYP-D3(BJ)": 11.65, "CCSD(T)": 11.86}], "agreement": {"margin": 0.05, "all methods": {"on_each_member's_sign": {"agree": 3, "disagree": 0}, "on_each_pair's_order": {"agree": 2, "disagree": 0, "too_close_to_tell": 1}}, "PBE0-D3(BJ) against ωB97M-V": {"on_each_member's_sign": {"agree": 3, "disagree": 0}, "on_each_pair's_order": {"agree": 3, "disagree": 0}, "mean_difference": -0.0567, "mean_absolute_difference_as_percent_of_the_mean_size": 0.5, "mean_absolute_difference_in_changes_between_members_as_percent_of_their_mean_size": 2.6}, "r²SCAN-D4 against ωB97M-V": {"on_each_member's_sign": {"agree": 3, "disagree": 0}, "on_each_pair's_order": {"agree": 2, "disagree": 0, "too_close_to_tell": 1}, "mean_difference": -0.0967, "mean_absolute_difference_as_percent_of_the_mean_size": 0.8, "mean_absolute_difference_in_changes_between_members_as_percent_of_their_mean_size": 17.9}, "B2GP-PLYP-D3(BJ) against ωB97M-V": {"on_each_member's_sign": {"agree": 3, "disagree": 0}, "on_each_pair's_order": {"agree": 3, "disagree": 0}, "mean_difference": 0.0267, "mean_absolute_difference_as_percent_of_the_mean_size": 0.3, "mean_absolute_difference_in_changes_between_members_as_percent_of_their_mean_size": 23.1}, "CCSD(T) against ωB97M-V": {"on_each_member's_sign": {"agree": 3, "disagree": 0}, "on_each_pair's_order": {"agree": 3, "disagree": 0}, "mean_difference": 0.213, "mean_absolute_difference_as_percent_of_the_mean_size": 1.8, "mean_absolute_difference_in_changes_between_members_as_percent_of_their_mean_size": 15.4}}}, {"quantity": "the threshold at 0 K of dissociative attachment, with the electron on what remains, in eV", "methods_and_checks": ["A threshold is the least energy that an electron has to bring for the parts at rest, with no barrier or resonance calculated, and a negative one means that the step gives out energy. Single points in PySCF, in a triple-zeta basis with diffuse functions (quadruple zeta for CCSD(T)), on ωB97X-D3(BJ) structures, with a shared spin–orbit shift and, unless the value is vertical, zero-point energy. A member may never have been made. Each ion has the lowest form that any start reached. Other isomers weren't searched for, and may lie lower. Thresholds of attachment aren't checked against measurements."], "members": [{"member": "e⁻ + BMe2(OMe) → BMe2⁻ + OCH3", "ωB97M-V": 5.8, "PBE0-D3(BJ)": 5.7, "B2GP-PLYP-D3(BJ)": 5.85, "CCSD(T)": 5.74}, {"member": "e⁻ + BMe(OMe)2 → BMe(OMe)⁻ + OCH3", "PBE0-D3(BJ)": 5.46}, {"member": "e⁻ + B(OMe)3 → B(OMe)2⁻ + OCH3", "ωB97M-V": 5.25, "PBE0-D3(BJ)": 5.17, "r²SCAN-D4": 5.13, "B2GP-PLYP-D3(BJ)": 5.38, "CCSD(T)": 5.31}]}]}